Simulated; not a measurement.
{"material": "amorphous SiO₂/largely crystalline HfO₂ with an oxide layer of 75% B and 25% Nb", "family": "dipole layers between amorphous silica and largely crystalline hafnia", "design": {"dopant": "Nb", "codopant": "B", "share": 75}, "added_cations_1e14_per_cm2": {"B": 5.44, "Nb": 1.81}, "method": "Learned potentials made this structure. NEP89 quenched the two films, and PET-MAD relaxed them, and then, with every mass set to 25 u, melted the middle of the stack at 5000 K, held it at 3200 K for 4.5 ps, cooled it to 1400 K in 9 ps and then to 100 K, and relaxed it. r²SCAN at 500 eV (PAW, Γ point, dipole correction) then relaxed it for up to 12 steps, towards 0.12 eV/Å. Atoms tagged 0 stayed where the potentials put them, and those tagged 2 moved as one body. The undoped stacks' and crystalline oxides' values were calculated beforehand in the DFT code, with the same PAW files. A threshold shift is the vacuum step of a blank, which is the same stack with a layer of HfO₂, less this stack's.", "check_against_measurements": "This method missed its check: for six elements, differences between mean shifts were 0.32 V off, where 0.25 was allowed and predicting no change gives 0.44. That supports a large change's direction, and not its size. The other quantities are unchecked. No measured shift was compared for B. No measured shift was compared for Nb.", "limits": "There is no silicon channel, gate metal or fixed charge, and the layer was put at the interface by hand. The potentials have no explicit long-range electrostatics. PET-MAD's energies favour large dipoles more than r²SCAN's do, so it probably exaggerates differences between layers. The slab's free faces can set its gap. The melt's height is fixed by an assumed volume for each oxide, which the added thickness mostly repeats.", "note": "This is one small glass. Its step scatters from glass to glass by 0.6 to 1.2 V, depending on the layer, so only the mean of many is a prediction. A state's shares are as the DFT code divides it among the atoms, and another division would give other shares.", "zero_of_the_shifts": "The blank only adds HfO₂ to HfO₂, which should shift nothing, yet its vacuum step lies 0.26 ± 0.05 V from that of the stack with no layer, for an unknown cause. So the zero of these shifts is unsure by about that much, and those from the blank were mostly more negative than the measured ones. This layer's mean shift is negative from the blank and positive from the stack with no layer, so the calculation doesn't show which way it moves a threshold.", "threshold_shift_of_all_cells_V": {"mean": -0.099, "standard_error": 0.079, "cells": 126, "mean_from_the_stack_with_no_layer": 0.168}, "r2SCAN": {"vacuum_step_hafnia_less_silica_eV": -1.233, "slab_gap_eV": 2.937, "highest_filled_state_shares": {"Si": 0.0, "O": 0.94, "Hf": 0.03, "B": 0.03, "Nb": 0.0}, "lowest_empty_state_shares": {"Si": 0.0, "O": 0.36, "Hf": 0.06, "B": 0.01, "Nb": 0.56}, "threshold_shift_V": -0.394, "largest_force_left_eV_per_angstrom": 0.117, "dopants": {"B": {"effective_coordination_number": 3.1, "oxygen_bond_angstrom": 1.384, "share_of_its_oxygens_on_Si": 0.5, "share_of_its_oxygens_on_Hf": 0.38}, "Nb": {"effective_coordination_number": 5.46, "oxygen_bond_angstrom": 1.977, "share_of_its_oxygens_on_Si": 0.09, "share_of_its_oxygens_on_Hf": 1.0}}, "Si_O_Si_bridges": 42, "oxygens_on_one_Si": 12, "O_O_bonds": 0}, "structure_from_the_learned_potentials": {"cell_angstrom": [10.5, 10.5, 29.0], "elements": "Si Si O O Si O O Si O Si Si Si O O O O Si Si O O O O Si O O O O O Si O Si O O O O O Si O Si O Si O O O O O O O O O Si O Si Si Si Si O Si O O O O O Si Si O O O O O O Si O O O O O O Hf O O O O O Hf O O Hf O Hf O O Hf O O O Hf Hf O Hf Hf O O Hf O O O O Hf Hf O Hf Hf Hf O O O O Hf O O O O O O O Hf O Hf Hf O O Hf O O O O Hf Hf Hf O Hf O O O O B O O O Nb O B O O O O B O O B O B O B Nb", "tags": "1001111011100101110100101010010110101001110001111110100011100001001110101122122121122222211111211212222112122221212111122211111121222121212111221111111111111111111111", "positions_angstrom": [[4.901, 4.604, 14.246], [10.06, 7.42, 6.339], [2.42, 7.739, 7.477], [3.682, 8.183, 9.855], [0.933, 1.586, 11.828], [0.801, 3.451, 9.523], [6.384, 5.33, 10.305], [6.4, 3.985, 6.885], [6.766, 1.482, 16.132], [1.836, 4.107, 10.626], [5.544, 1.761, 15.055], [7.18, 6.887, 6.032], [9.618, 8.591, 7.39], [1.732, 0.728, 10.669], [2.889, 2.609, 8.401], [0.528, 9.249, 9.487], [8.641, 5.415, 13.642], [7.539, 4.371, 9.693], [6.654, 5.325, 5.942], [9.843, 5.546, 12.593], [2.307, 5.9, 5.681], [6.117, 7.909, 5.302], [5.998, 5.711, 11.831], [0.992, 3.598, 6.875], [3.449, 4.208, 10.185], [8.722, 7.001, 5.473], [9.652, 7.314, 10.598], [6.251, 1.048, 8.449], [8.091, 9.01, 7.755], [4.945, 4.747, 12.628], [3.432, 8.661, 8.327], [5.228, 1.262, 11.016], [9.813, 1.655, 11.496], [0.709, 1.144, 8.322], [7.077, 2.922, 10.184], [4.889, 4.062, 7.454], [10.023, 5.804, 11.017], [2.571, 5.163, 8.156], [4.986, 8.916, 5.927], [5.383, 7.178, 11.68], [1.464, 0.037, 9.224], [9.505, 9.81, 11.523], [0.806, 8.001, 5.434], [0.138, 6.085, 7.099], [6.625, 2.439, 6.304], [5.671, 0.854, 13.723], [7.7, 0.635, 10.885], [7.305, 5.651, 12.761], [8.67, 3.963, 14.386], [8.994, 4.848, 10.179], [4.09, 8.092, 11.425], [2.778, 10.134, 8.32], [9.624, 8.859, 10.216], [1.266, 2.675, 8.21], [3.678, 4.028, 8.521], [6.469, 0.862, 6.824], [4.563, 9.503, 12.027], [4.716, 0.552, 12.394], [5.861, 3.341, 14.725], [7.447, 4.266, 8.084], [7.717, 10.283, 6.768], [4.834, 8.659, 7.533], [3.55, 8.438, 5.24], [6.548, 1.421, 10.067], [1.484, 5.181, 6.93], [7.299, 7.582, 7.518], [1.107, 5.546, 10.779], [8.277, 9.223, 9.335], [5.295, 5.961, 14.993], [5.354, 0.035, 5.899], [2.82, 7.462, 12.217], [2.321, 7.546, 5.862], [1.388, 9.489, 18.541], [6.393, 7.708, 16.904], [3.685, 4.394, 23.709], [6.13, 7.888, 23.756], [3.409, 4.156, 14.736], [6.45, 6.136, 21.944], [7.567, 0.888, 22.224], [7.566, 9.957, 18.003], [3.729, 6.133, 21.748], [7.344, 1.171, 20.048], [10.371, 7.697, 19.816], [8.984, 9.636, 21.748], [7.567, 4.388, 22.23], [8.938, 7.889, 23.705], [3.684, 0.889, 23.7], [2.318, 7.886, 22.226], [6.125, 0.884, 23.749], [0.984, 4.358, 17.382], [2.704, 2.892, 17.589], [7.661, 8.463, 20.063], [9.452, 9.407, 19.313], [7.95, 4.415, 20.125], [8.932, 0.89, 23.701], [8.736, 6.577, 14.764], [3.144, 9.524, 19.464], [10.232, 6.136, 23.333], [5.757, 6.632, 19.664], [2.318, 4.388, 22.23], [4.983, 9.634, 23.328], [6.449, 2.638, 21.942], [1.204, 9.637, 21.946], [6.531, 4.898, 18.622], [0.975, 8.28, 15.431], [6.129, 4.383, 23.76], [9.889, 0.868, 19.393], [8.977, 2.642, 21.748], [4.981, 6.135, 23.336], [2.315, 0.888, 22.229], [3.728, 2.644, 21.75], [3.726, 6.097, 19.473], [7.57, 7.886, 22.23], [3.581, 2.798, 19.672], [1.199, 6.136, 21.939], [2.516, 4.452, 20.01], [7.408, 2.806, 18.193], [7.95, 6.477, 18.618], [9.11, 2.648, 19.5], [8.936, 4.394, 23.706], [3.731, 9.634, 21.744], [1.198, 2.637, 21.939], [4.279, 7.986, 18.41], [4.748, 5.441, 17.667], [2.759, 0.946, 20.081], [5.278, 10.058, 19.066], [1.071, 7.888, 17.333], [2.327, 6.179, 17.689], [10.231, 9.636, 23.335], [9.539, 5.933, 19.722], [0.88, 7.884, 23.756], [0.874, 0.888, 23.758], [4.98, 2.637, 23.335], [3.115, 7.424, 14.592], [0.879, 4.384, 23.756], [5.102, 4.062, 19.786], [3.688, 7.887, 23.698], [4.307, 6.996, 16.417], [10.229, 2.637, 23.333], [8.454, 6.921, 16.64], [10.492, 4.163, 19.396], [8.124, 3.217, 16.11], [6.454, 9.635, 21.936], [8.978, 6.138, 21.748], [1.582, 3.089, 11.883], [1.213, 4.491, 15.454], [3.784, 2.184, 17.075], [1.043, 0.802, 13.26], [4.711, 1.884, 18.094], [2.998, 8.646, 16.49], [6.26, 8.27, 18.761], [9.831, 3.078, 17.161], [2.298, 0.345, 13.587], [7.481, 4.952, 16.726], [2.614, 9.815, 14.382], [2.046, 5.627, 13.499], [2.618, 7.731, 20.184], [8.989, 0.574, 11.326], [9.52, 8.506, 17.417], [4.085, 1.732, 15.828], [2.187, 4.749, 14.549], [3.294, 1.079, 12.932], [2.326, 8.666, 15.177], [10.238, 6.023, 17.466], [2.664, 6.831, 13.412], [6.557, 0.94, 18.397]]}, "structure_after_r2SCAN": {"cell_angstrom": [10.5, 10.5, 29.0], "elements": "Si Si O O Si O O Si O Si Si Si O O O O Si Si O O O O Si O O O O O Si O Si O O O O O Si O Si O Si O O O O O O O O O Si O Si Si Si Si O Si O O O O O Si Si O O O O O O Si O O O O O O Hf O O O O O Hf O O Hf O Hf O O Hf O O O Hf Hf O Hf Hf O O Hf O O O O Hf Hf O Hf Hf Hf O O O O Hf O O O O O O O Hf O Hf Hf O O Hf O O O O Hf Hf Hf O Hf O O O O B O O O Nb O B O O O O B O O B O B O B Nb", "tags": "1001111011100101110100101010010110101001110001111110100011100001001110101122122121122222211111211212222112122221212111122211111121222121212111221111111111111111111111", "positions_angstrom": [[4.912, 4.69, 14.174], [10.06, 7.42, 6.339], [2.42, 7.739, 7.477], [3.698, 8.22, 9.851], [0.914, 1.655, 11.797], [0.804, 3.451, 9.522], [6.385, 5.374, 10.243], [6.4, 3.985, 6.885], [6.77, 1.557, 16.055], [1.838, 4.144, 10.603], [5.545, 1.872, 14.998], [7.18, 6.887, 6.032], [9.618, 8.591, 7.39], [1.718, 0.777, 10.658], [2.889, 2.609, 8.401], [0.538, 9.267, 9.488], [8.679, 5.537, 13.528], [7.556, 4.405, 9.679], [6.654, 5.325, 5.942], [9.917, 5.563, 12.519], [2.307, 5.9, 5.681], [6.117, 7.909, 5.302], [6.022, 5.763, 11.771], [0.992, 3.598, 6.875], [3.456, 4.217, 10.178], [8.722, 7.001, 5.473], [9.649, 7.355, 10.585], [6.251, 1.048, 8.449], [8.091, 9.01, 7.755], [5.069, 4.706, 12.561], [3.432, 8.661, 8.327], [5.218, 1.347, 10.953], [9.794, 1.704, 11.47], [0.709, 1.144, 8.322], [7.128, 2.951, 10.186], [4.889, 4.062, 7.454], [10.057, 5.846, 10.948], [2.571, 5.163, 8.156], [4.986, 8.916, 5.927], [5.294, 7.178, 11.688], [1.472, 0.052, 9.225], [9.511, 9.856, 11.507], [0.806, 8.001, 5.434], [0.138, 6.085, 7.099], [6.625, 2.439, 6.304], [5.68, 1.001, 13.646], [7.681, 0.658, 10.894], [7.371, 5.833, 12.63], [8.643, 4.089, 14.265], [9.016, 4.896, 10.124], [4.086, 8.188, 11.42], [2.778, 10.134, 8.32], [9.628, 8.898, 10.209], [1.266, 2.675, 8.21], [3.678, 4.028, 8.521], [6.469, 0.862, 6.824], [4.651, 9.578, 12.004], [4.729, 0.645, 12.333], [5.878, 3.468, 14.757], [7.447, 4.266, 8.084], [7.717, 10.283, 6.768], [4.834, 8.659, 7.533], [3.55, 8.438, 5.24], [6.564, 1.463, 10.048], [1.484, 5.181, 6.93], [7.299, 7.582, 7.518], [1.138, 5.603, 10.684], [8.281, 9.257, 9.328], [5.248, 6.093, 14.846], [5.354, 0.035, 5.899], [2.758, 7.697, 12.205], [2.321, 7.546, 5.862], [1.355, 9.727, 18.428], [6.413, 7.94, 16.716], [3.724, 4.634, 23.537], [6.169, 8.128, 23.585], [3.416, 4.213, 14.6], [6.489, 6.376, 21.773], [7.606, 1.128, 22.052], [7.622, 10.137, 17.903], [3.768, 6.373, 21.576], [7.37, 1.405, 19.883], [10.405, 7.908, 19.594], [9.022, 9.876, 21.576], [7.606, 4.627, 22.059], [8.976, 8.128, 23.533], [3.723, 1.129, 23.528], [2.357, 8.125, 22.054], [6.164, 1.124, 23.578], [1.01, 4.572, 17.288], [2.705, 3.083, 17.436], [7.698, 8.638, 19.928], [9.47, 9.652, 19.141], [7.966, 4.659, 19.937], [8.97, 1.13, 23.529], [8.806, 6.725, 14.61], [3.157, 9.758, 19.266], [10.27, 6.376, 23.162], [5.784, 6.817, 19.512], [2.357, 4.627, 22.059], [5.022, 9.874, 23.156], [6.488, 2.878, 21.77], [1.242, 9.877, 21.774], [6.538, 5.102, 18.443], [0.968, 8.474, 15.364], [6.168, 4.623, 23.588], [9.901, 1.112, 19.218], [9.016, 2.881, 21.576], [5.02, 6.374, 23.164], [2.354, 1.128, 22.057], [3.767, 2.884, 21.578], [3.743, 6.317, 19.335], [7.609, 8.126, 22.058], [3.599, 3.021, 19.516], [1.238, 6.375, 21.767], [2.532, 4.669, 19.849], [7.366, 3.023, 18.032], [7.922, 6.73, 18.42], [9.121, 2.887, 19.294], [8.974, 4.634, 23.534], [3.77, 9.874, 21.572], [1.237, 2.876, 21.767], [4.342, 8.179, 18.274], [4.754, 5.661, 17.504], [2.796, 1.161, 19.916], [5.314, 10.251, 18.892], [1.061, 8.077, 17.278], [2.304, 6.35, 17.607], [10.269, 9.875, 23.163], [9.522, 6.17, 19.537], [0.919, 8.124, 23.584], [0.913, 1.128, 23.586], [5.019, 2.876, 23.163], [3.095, 7.589, 14.56], [0.917, 4.624, 23.584], [5.108, 4.284, 19.621], [3.726, 8.127, 23.527], [4.364, 7.22, 16.283], [10.268, 2.877, 23.161], [8.485, 7.138, 16.462], [10.512, 4.413, 19.271], [8.101, 3.384, 15.991], [6.493, 9.875, 21.765], [9.016, 6.378, 21.576], [1.553, 3.163, 11.879], [1.237, 4.653, 15.349], [3.777, 2.353, 16.95], [1.044, 0.897, 13.239], [4.725, 2.092, 17.955], [2.99, 8.833, 16.461], [6.312, 8.443, 18.601], [9.796, 3.313, 17.085], [2.313, 0.47, 13.538], [7.52, 5.153, 16.57], [2.659, 9.989, 14.374], [2.124, 5.771, 13.408], [2.648, 7.975, 20.008], [8.98, 0.613, 11.308], [9.528, 8.722, 17.253], [4.068, 1.828, 15.724], [2.218, 4.861, 14.442], [3.295, 1.164, 12.831], [2.314, 8.857, 15.15], [10.224, 6.226, 17.318], [2.649, 7.015, 13.378], [6.574, 1.123, 18.238]]}, "run_times": ["melt and quench of 2 cells with the learned potential PET-MAD, 64 runs (166 atoms): 2,622 to 7,358 s each on 4 vCPUs (AMD EPYC, Intel Xeon).", "r²SCAN relaxation, 128 runs (166 atoms): 108 to 1,376 s each on 16 vCPUs (AMD EPYC, Intel Xeon).", "HSE06 single point, 4 runs (166 atoms): 600 to 848 s each on 16 vCPUs (AMD EPYC, Intel Xeon)."]}